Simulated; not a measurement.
{"material": "amorphous Ge₁₃S₆₁Se₂₆", "family": "infrared chalcogenide glasses", "design": {"base": "S", "second": "Ge", "second_percent": 13, "third": "Se", "third_percent": 26, "fourth": null, "fourth_percent": 0}, "nominal_atomic_percent": {"Ge": 13.0, "S": 61.0, "Se": 26.0}, "method": "One cell of this glass, which learned potentials quenched from the melt and DFT then relaxed. One cell's values scatter about the glass's. The melts were cooled under a load, which was chosen to bring six trial glasses near their measured densities. So fast a quench leaves more disorder than a real glass has, and the composition may really crystallise or unmix. VASP then calculated the cells in r²SCAN+rVV10 at one k-point, without spin. A cell counts as relaxed if no force is over 0.15 eV/Å. A learned potential proposes how the ions follow a strain or a field, and directions in which it slides are pinned. That can leave one cell's modulus a fifth too high. The moduli are Voigt's averages, an upper bound. Neighbours are counted within 0.4 Å of the sum of their covalent radii but not across four-membered rings, and their means are over the atoms. The mean bond length averages each kind of bond's median. The formation energy is from the elements' crystals and molecules, whose runs had their own cutoff and k-meshes, with no correction. The electrons' responses are plain r²SCAN's. The spectrum is of independent electrons on a finer mesh, with the empty bands raised by HSE06's shift. Tauc's line is fitted where α is 100,000 to 400,000 per cm. The index is at 1550 nm, from that spectrum alone. The index leaves out the defects' absorption, below the Tauc gap or under 0.25 eV in r²SCAN. A nearly gapless cell's index can be a fifth from the others'.", "check_against_measurements": {"summary": "Against measurements on chalcogenide films and glasses, this method's mean error, and its root-mean-square error in a change, were: density 3% low and 4% (32 cases, and 1 with no value); Young's modulus 14% low and 20% (32 cases); index 7% high and 11% (18 cases); dielectric constant κ 4% high and 24% (8 cases, and 2 with no value); Tauc gap 22% low and 29% (27 cases). Over amorphous materials of all sorts, they were 1% high and 2% for 50 bond lengths, and 1% high and 13% for 53 coordination numbers. Between like materials the Tauc gap did no better than predicting no change. There were too few cases to judge dielectric constant κ. No formation energy or thermal conductivity was compared.", "properties": {"density": {"bar": "met", "least_change_taken_as_resolved": "10%"}, "Young's modulus": {"bar": "missed, with an error in a change of 20%, against a bar of 13% and 44% for predicting no change", "least_change_taken_as_resolved": "22%"}, "refractive index": {"bar": "missed, with an error in a change of 11%, against a bar of 3.5% and 22% for predicting no change", "least_change_taken_as_resolved": "13%"}, "mean bond length": {"bar": "missed, with an error in a change of 2.7% among films, against a bar of 2% and 22% for predicting no change", "least_change_taken_as_resolved": "4%"}, "mean coordination number": {"bar": "missed, with an error in a change of 13% (15% among films), against a bar of 10% and 69% for predicting no change", "least_change_taken_as_resolved": "17%"}}, "failed": {"Tauc gap, between like materials": "an error in a change of 29%, against a bar of 9% and 24% for predicting no change"}}, "atoms_in_the_cell": {"Ge": 13, "S": 61, "Se": 26}, "density_g_per_cm3": 2.857, "youngs_modulus_gpa": 10.072, "mean_coordination": 2.26, "mean_bond_length_angstrom": 2.21, "formation_energy_ev_per_atom": -0.045, "static_dielectric_constant": 5.527, "refractive_index": 2.149, "bulk_modulus_gpa": 8.113, "shear_modulus_gpa": 3.895, "electronic_dielectric_constant": 4.742, "hse06_gap_between_levels_at_gamma_ev": 2.689, "failures": [], "structure_from_the_learned_potential": {"cubic_cell_side_angstrom": 14.161, "positions_angstrom": {"Ge": [[7.775, 3.734, 13.63], [7.846, 10.935, 0.714], [4.7, 3.266, 0.795], [6.141, 8.606, 12.893], [2.228, 5.823, 5.915], [12.231, 3.453, 9.845], [2.63, 9.235, 5.638], [2.363, 3.411, 13.298], [4.893, 11.584, 13.383], [8.592, 1.476, 11.986], [7.733, 6.275, 5.622], [5.292, 4.132, 6.51], [13.992, 3.598, 7.438]], "S": [[7.437, 0.442, 8.971], [3.32, 3.926, 5.463], [2.485, 5.264, 11.993], [2.666, 4.07, 1.252], [2.723, 6.881, 7.85], [5.337, 3.056, 8.466], [0.003, 7.026, 10.585], [11.863, 0.718, 4.899], [12.825, 11.197, 2.797], [11.869, 5.141, 3.232], [10.474, 7.423, 1.048], [8.032, 13.825, 10.765], [8.127, 8.054, 4.315], [2.203, 11.178, 9.93], [1.361, 12.615, 1.153], [11.748, 3.577, 7.658], [7.654, 1.522, 14.024], [0.247, 11.488, 9.392], [9.497, 1.664, 2.828], [0.263, 3.882, 9.605], [0.094, 2.654, 3.683], [1.818, 11.264, 5.123], [11.574, 4.864, 11.477], [13.184, 8.255, 13.399], [3.857, 9.919, 0.432], [5.416, 11.992, 8.385], [12.973, 10.139, 4.525], [14.072, 11.249, 5.847], [4.201, 2.168, 13.082], [2.126, 11.418, 11.958], [11.647, 1.372, 10.459], [5.752, 6.315, 6.614], [7.411, 7.117, 11.841], [13.394, 0.816, 3.48], [9.318, 11.568, 13.284], [9.154, 6.026, 1.536], [4.68, 10.153, 8.08], [1.548, 8.525, 7.485], [3.98, 8.239, 13.426], [6.12, 4.931, 0.367], [4.924, 0.278, 6.183], [9.857, 8.878, 8.928], [0.299, 8.651, 11.792], [11.071, 11.689, 7.58], [12.099, 9.913, 13.657], [8.767, 10.905, 2.752], [6.267, 12.526, 0.714], [12.549, 7.247, 9.392], [4.07, 4.938, 10.813], [0.449, 2.431, 12.727], [9.723, 8.86, 5.358], [7.212, 8.815, 0.677], [14.148, 13.34, 13.918], [9.696, 4.306, 0.501], [14.004, 13.472, 9.7], [9.322, 6.178, 7.179], [8.45, 0.041, 3.397], [0.072, 5.289, 5.999], [7.037, 3.038, 5.649], [10.879, 6.499, 10.508], [10.594, 2.249, 4.512]], "Se": [[13.86, 1.283, 0.323], [3.613, 0.655, 2.943], [3.353, 3.342, 9.314], [4.953, 9.59, 5.929], [10.001, 12.679, 2.714], [4.748, 13.295, 4.274], [9.19, 12.403, 6.709], [13.429, 0.158, 7.736], [3.835, 13.488, 7.823], [5.498, 2.087, 2.637], [12.193, 7.181, 2.634], [10.105, 9.675, 12.529], [10.911, 1.476, 12.525], [2.38, 7.401, 4.136], [6.057, 10.568, 11.616], [7.739, 4.465, 4.11], [13.447, 3.988, 2.113], [0.927, 1.563, 6.814], [3.405, 13.159, 12.453], [7.64, 9.171, 8.781], [9.073, 0.458, 7.505], [10.866, 7.046, 5.832], [0.497, 10.665, 1.578], [6.785, 7.184, 9.727], [10.609, 10.829, 9.593], [7.846, 3.609, 11.258]]}}, "structure_relaxed_by_dft": {"cubic_cell_side_angstrom": 14.225, "positions_angstrom": {"Ge": [[7.844, 3.741, 13.686], [7.788, 11.059, 0.784], [4.794, 3.173, 0.731], [6.064, 8.694, 12.989], [2.27, 5.871, 6.012], [12.289, 3.337, 9.851], [2.692, 9.29, 5.84], [2.512, 3.194, 13.191], [4.747, 11.656, 13.574], [8.667, 1.459, 12.061], [7.807, 6.28, 5.593], [5.341, 4.16, 6.447], [14.107, 3.628, 7.473]], "S": [[7.513, 0.584, 9.07], [3.328, 3.97, 5.466], [2.566, 5.129, 11.964], [2.685, 3.828, 1.109], [2.813, 6.862, 7.973], [5.376, 3.041, 8.391], [0.012, 7.096, 10.634], [11.909, 0.853, 4.835], [12.758, 10.611, 2.827], [11.922, 5.227, 3.215], [10.426, 7.537, 1.061], [8.096, 13.904, 10.808], [8.224, 8.057, 4.274], [2.247, 11.203, 10.188], [1.158, 12.55, 1.573], [11.858, 3.517, 7.65], [7.772, 1.528, 14.129], [0.424, 11.601, 9.358], [9.47, 1.672, 2.782], [0.27, 3.779, 9.671], [0.086, 2.776, 3.58], [1.795, 11.26, 5.241], [11.538, 4.791, 11.403], [13.047, 8.416, 13.363], [3.769, 9.943, 0.53], [5.456, 12.17, 8.505], [13.2, 9.708, 4.601], [14.058, 11.067, 5.853], [4.446, 2.07, 13.035], [1.927, 11.471, 12.2], [11.74, 1.251, 10.505], [5.804, 6.334, 6.577], [7.322, 7.214, 11.877], [13.421, 0.947, 3.415], [9.195, 11.752, 13.371], [9.178, 6.088, 1.53], [4.719, 10.315, 8.259], [1.652, 8.531, 7.695], [3.908, 8.293, 13.546], [6.175, 4.908, 0.373], [5.013, 0.306, 6.191], [9.972, 9.061, 8.933], [0.081, 8.815, 11.713], [11.176, 11.946, 7.574], [12.013, 10.083, 13.652], [8.758, 10.971, 2.816], [6.146, 12.596, 0.832], [12.698, 7.134, 9.304], [4.156, 4.898, 10.777], [0.671, 2.067, 12.605], [9.755, 8.897, 5.373], [7.186, 8.925, 0.687], [14.0, 13.306, 0.13], [9.762, 4.391, 0.453], [0.066, 13.617, 9.566], [9.338, 6.227, 7.214], [8.533, 0.013, 3.394], [0.095, 5.385, 6.104], [7.078, 3.045, 5.58], [11.006, 6.443, 10.346], [10.56, 2.323, 4.461]], "Se": [[13.98, 1.234, 0.262], [3.625, 0.695, 2.992], [3.399, 3.385, 9.229], [5.02, 9.667, 6.146], [10.109, 12.659, 2.903], [4.744, 13.373, 4.292], [9.349, 12.792, 6.702], [13.69, 0.164, 7.592], [3.901, 13.638, 7.844], [5.535, 2.105, 2.66], [12.221, 7.244, 2.596], [9.988, 9.906, 12.547], [10.998, 1.458, 12.567], [2.466, 7.499, 4.282], [5.893, 10.693, 11.746], [7.861, 4.469, 4.072], [13.433, 4.032, 2.008], [1.057, 1.674, 6.71], [3.153, 13.228, 12.765], [7.739, 9.371, 8.903], [9.181, 0.709, 7.644], [10.917, 7.123, 5.927], [0.411, 10.526, 1.579], [6.821, 7.387, 9.729], [10.697, 11.024, 9.551], [7.849, 3.548, 11.296]]}}, "run_times": ["melt and quench on a learned NEP in LAMMPS, and an anneal on PET-MAD-S 1.6, 6 runs (100 atoms): 959 to 1,061 s each on 4 vCPUs (AMD EPYC).", "r²SCAN+rVV10 relaxation in VASP, 6 runs (100 atoms): 614 to 1,530 s each on 16 vCPUs (AMD EPYC, Intel Xeon).", "r²SCAN response to a field in VASP, 4 runs (100 atoms): 1,880 to 3,095 s each on 16 vCPUs (AMD EPYC).", "r²SCAN+rVV10 force constants in VASP, 4 runs (100 atoms): 489 to 1,045 s each on 16 vCPUs (AMD EPYC, Intel Xeon).", "r²SCAN+rVV10 elastic constants in VASP, 6 runs (100 atoms): 709 to 1,262 s each on 16 vCPUs (AMD EPYC, Intel Xeon).", "HSE06 levels in VASP, 4 runs (100 atoms): 151 to 229 s each on 16 vCPUs (AMD EPYC, Intel Xeon).", "r²SCAN optical spectrum in VASP, 4 runs (100 atoms): 396 to 892 s each on 16 vCPUs (AMD EPYC, Intel Xeon)."]}